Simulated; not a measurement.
{"formula": "Cs3Rb2NpS6", "space_group": "C2/m", "property": "lattice thermal conductivity", "of": {"temperature_K": 300}, "method": {"name": "the phonons' Boltzmann equation with three-phonon, four-phonon and isotope scattering, and wave-like tunnelling between branches, on forces from r²SCAN+rVV10", "program": "The DFT code, phono3py 4.13 and FourPhonon 1.3, with our own scripts for the force constants", "known_error": "In our tests near 300 K, some in PBEsol, crystals that were too anharmonic for this method or had imaginary modes came out at 0.3 to 4 times the measured value."}, "notes": ["Cs and Rb are ordered here on sites with like surroundings, over which a real sample may mix them at random. The conductivity is the ordered model's. Scattering by disorder is left out, so the disordered alloy's may be several times lower, above all where it mixes unlike masses.", "An element's sites are numbered in the order in which the structure lists them.", "Np is taken as one isotope, and the defects that radioactive decay leaves in a real crystal, which lower its conductivity, are left out.", "Wavevectors q are in the reciprocal axes of the conventional cell. After ≡ comes the shortest equivalent one.", "The vibrations are calculated without spin–orbit coupling, which can shift them with such heavy atoms.", "We haven't tested the vibrations of any compound of Np, Pu, Am or Cm against measurement.", "The remaining notes are on the crystal's structure and ground state.", "With spin–orbit coupling a gap in r²SCAN+rVV10 is usually too narrow, so it needn't be nearer the real one than the gap without."], "caution": "Some of these results are doubtful; see the notes after them.", "values": {"conductivity_W_per_m_K": null}, "structure": {"cell": {"a": 7.962, "b": 13.475, "c": 7.959, "beta": 108.64}, "sites": [["Cs", "2a", 0, 0, 0], ["Cs", "4g", 0, 0.3161, 0], ["Rb", "4h", 0, 0.1629, 0.5], ["Np", "2d", 0, 0.5, 0.5], ["S", "4i", 0.3121, 0, 0.7009], ["S", "8j", 0.1937, 0.3684, 0.6893]], "relaxed_in": "r²SCAN+rVV10", "starting_structure": "a calculated one from the Alexandria database"}, "ground_state": {"method": "r²SCAN+rVV10", "program": "dft", "energy_above_hull_meV_per_atom": 123, "magnetic_order": "none"}, "notes_on_the_results": {"notes": ["The conductivity isn't settled, since at 300 K the calculated widths of its phonons are on average 14.3% of their frequencies, and we trust this perturbation theory only up to 8%. Without four-phonon scattering, whose calculated rates are unsure once they are so high, the mean width would be 9.3%. The fitted force constants give no imaginary phonon.", "The solution itself came to 0.30 W/(m K), as a mean over directions. That and the figures below may be far off, and count as no values. In our tests, crystals that were too anharmonic mostly came out at 0.4 to 0.9 times their measured conductivities, but CuI at 4 times. The force constants were fitted to the forces in 118 randomly displaced supercells, with Born charges found by perturbation theory with r²SCAN.", "By direction, the solution came to 0.33 W/(m K) along a, 0.27 along b and 0.30 along c.", "The heat capacity is 1.17 MJ/(m³ K). In displacements as large as classical thermal motion's, the cubic forces are 23% of the harmonic ones. The strongest bonds set that figure, which says little of a loosely held atom. Over all the modes, most of which carry little heat, the phonons' widths are on average 14.3% of their frequencies, and would be 9.3% without four-phonon scattering. Four-phonon collisions make 14% of the scattering of those that carry the heat.", "Half of the heat is carried by phonons below 52 cm⁻¹, and nine tenths below 285, in a spectrum that reaches 336 and whose widest gap runs from 196 to 244. Half is carried by free paths of over 1.5 nm, in modes that hold 5.5% of the heat capacity. Half is carried by phonons that are faster than 1.0 km/s, and half by those that live longer than 1.7 ps. These medians follow whichever modes still carry the heat, so more scattering can raise them.", "By frequency, in steps of 50 cm⁻¹ from zero, the shares of the heat are 49, 33, 3, 0, 1, 5 and 9%. By branch, counted from the lowest at each wavevector, the first 6 carry 3, 20, 10, 10, 3 and 3%, and the other 30 together 52%.", "These are the 8 modes with the largest shares of the heat on this mesh of 810 wavevectors, each with its number of equivalent wavevectors, its frequency, speed and lifetime, and their joint share: branch 2 at q = (0, 0, 1/9), ×2, 8 cm⁻¹, 1.8 km/s, 27 ps, 2.2%; branch 3 at q = (0, 1/5, 0), ×2, 9 cm⁻¹, 1.9 km/s, 13 ps, 1.3%; branch 4 at q = (1/9, 1/5, 0), ×4, 22 cm⁻¹, 3.0 km/s, 2.8 ps, 1.2%; branch 1 at q = (1/9, 0, −1/9), ×2, 7 cm⁻¹, 1.3 km/s, 24 ps, 1.1%; branch 2 at q = (1/9, 2/5, −2/9), ×4, 23 cm⁻¹, 1.6 km/s, 11 ps, 0.9%; branch 2 at q = (1/9, 1/5, −1/9), ×4, 13 cm⁻¹, 1.8 km/s, 5.6 ps, 0.8%; branch 4 at q = (0, 2/5, 0), ×2, 27 cm⁻¹, 2.5 km/s, 5.6 ps, 0.7%; branch 4 at q = (0, 2/5, 1/9), ×4, 30 cm⁻¹, 2.5 km/s, 3.1 ps, 0.7%. The modes nearest Γ also stand for the longer waves that the mesh misses, so their shares, and those of the lowest frequencies, depend on the mesh.", "It would be 18% higher without four-phonon scattering, 1% higher with one isotope of each element, and the same by relaxation times, which treat every collision as resisting the flow. Tunnelling between modes gives 44% of it, or 0.13 W/(m K), which is left out of the shares of the heat above. Our own correction for the longest sound waves, which phono3py's mesh samples poorly, gives 2% of the conductivity. In grains of 100 nm, whose walls scatter every phonon, it is 0.29 W/(m K), or 97% as much. That includes 0.13 W/(m K) of tunnelling, which was calculated again with the walls' scattering added to the modes' widths. Of the heat in those grains, tunnelling aside, half is carried below 54 cm⁻¹ and nine tenths below 289, and the lowest three branches carry 31%. With tunnelling, the conductivity within such a grain is 0.32 W/(m K) along a, 0.27 along b and 0.30 along c. Tunnelling isn't calculated again for the mean values without four-phonon scattering and with one isotope of each element, but is held at 0.13 W/(m K).", "By the fitted force constants, the lowest optical mode at Γ is 2 cm⁻¹, with 87% of its kinetic energy on Cs (84% on Cs1); and the lowest mode of the waves that double the cell, at the zone-boundary point q = (1, 0, 0) ≡ (0, 1, 0), is 7 cm⁻¹, with 98% of its kinetic energy on Cs (96% on Cs1). Under 40 cm⁻¹ the fit can be off by tens of cm⁻¹, and can hide a weak instability. A mode can be low because its atoms are heavy, so these shares needn't show which atom is held most loosely.", "At 300 K its phonons are strongly damped. Heat then also shifts their frequencies, which is left out, and can change the value by a third or more.", "Its harmonic spectrum, by frozen waves, leaves it unsettled whether any mode is imaginary. The lowest came out at 3i cm⁻¹ at the zone-boundary point q = (1, 0, 0) ≡ (0, 1, 0).", "The remaining notes are on the crystal's structure and ground state.", "At its size, the gap in r²SCAN+rVV10 is typically 20 to 40% too narrow, by our tests, and can be under half the real one."]}, "run_times": {"this_property": ["Drawing of randomly displaced supercells: 2 s on 4 vCPUs (AMD EPYC).", "r²SCAN+rVV10 single point, 122 runs: from 72 s (36 atoms, 6 k-points) to 15 min (60 atoms, 12 k-points) on 16 vCPUs (Intel Xeon), summing to 7.1 h.", "r²SCAN DFPT permittivity and Born charges with their ground state (12 atoms, 96 k-points, 384-point k-mesh for the field's response in a reduced basis, 960-point k-mesh for the sum of the electric susceptibility): 6.5 min on 16 vCPUs (Intel Xeon).", "phono3py and FourPhonon, phonon Boltzmann transport with three-phonon scattering and randomly sampled four-phonon processes, after a fit of force constants to given forces (12 atoms, 810 three-phonon q-points): 7.1 min on 16 vCPUs (AMD EPYC).", "Together these used 116 vCPU-hours."]}}